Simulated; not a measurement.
{"step": "CH2CCH* + O* → CH2CC* + OH*", "face": "Mo(111)", "about": "Part of a network of reactions for the thermal atomic layer deposition of Mo on itself. The slab was cut from the crystal at rev-vdW-DF2's lattice (a = 3.149 Å), and is 9.7 Å thick, with its lowest 50% of atoms held. In rev-vdW-DF2 its surface energy is 8% above that of the lowest face that was tried, (110). In rev-vdW-DF2's tests of this slab with Cl, CO and an adatom, a finer k-mesh than the energies' moved an energy of adsorption by up to 0.03 eV (1.5%), a wider cell (where the site was the same) by 0.010 eV (0.6%), and more held layers by 0.06 eV (3.7%), where the percentages are of those energies' mean size.", "method": "Plane-wave PAW DFT in our DFT code. rev-vdW-DF2 made the structures and vibrations, from starts that learned potentials proposed, and r²SCAN+rVV10, optB88-vdW and RPBE are single points on those structures. optB88-vdW is close kin to rev-vdW-DF2, so their agreement shows little, and RPBE has no dispersion, so it binds large fragments too weakly. A star marks what is adsorbed. Each fragment is alone in its cell on a clean face, where a film that grows is crowded and rough. Energies are electronic, with no zero-point energy unless they say so. The slab is Mo84, with its lowest 42 atoms held, in a cell of 1.20 nm² by 25 Å, with a dipole correction. Its k-mesh is 2×2 shifted for structures and 3×3 shifted for energies, which are extrapolated from a Gaussian smearing of 0.2 eV. Each energy had a search for lower electronic states. rev-vdW-DF2's also tested for a magnet, and the other methods have spin only where it found one. Wavenumbers are with the slab held still, so by the reduced mass the stretch of a bond to one of its atoms is too low, by up to about half where that atom is much the lighter. Reactants and products are each at their lowest found, and apart, from runs that aren't among those timed here. Atoms count as bonded within 1.22 times the sum of their covalent radii plus 0.1 Å, and hollows of different stacking aren't told apart.", "search": "The learned potential PET-MAD began 18 scans and 40 guesses with the bonds half made, and refined the lowest, which it also tried at 24 other places. Another learned potential climbed from 32 copies of the lowest tops. DFT tried 3 of the lowest paths, and a lower one may exist. Moves between sites and conformers are taken to be faster than the step. One calculator jumped between all these structures, which is the likely cause of any warning on its trajectory's energy.", "known_errors": ["Against 15 barriers of small molecules on Ru, Rh, Ir and NiAl, derived from measurements (three are those of functionals that match molecular beams, one of them RPBE), the mean absolute error was 0.41 eV (46% of the mean size) in rev-vdW-DF2, 0.50 (55%) in r²SCAN+rVV10, 0.35 (39%) in optB88-vdW and 0.16 (18%) in RPBE. On average rev-vdW-DF2 put the 7 from the gas 0.56 eV (77%) too low, the 5 splittings on the surface 0.29 eV (31%) too low and the 3 recombinations 0.28 eV (22%) too high. In rev-vdW-DF2, 29 differences between them of over 0.2 eV (0.87 on average) were 58% off, and 86% had the right sign. So rev-vdW-DF2 missed our pass mark (0.2 eV and 25%, with differences under 50% off and 85% right in sign). RPBE met it. Trends between faces are barely tested. No measured case had a halogen, a precursor or a large ligand, or was on Mo or a silicide.", "A random 162 steps were searched again on PET-MAD alone, about three times as hard and from another seed. In rev-vdW-DF2 its top was over 0.1 eV lower (about 14% of a typical barrier) in 24, and that much higher in 11. Only 10 of the lower ones were converged saddles that lead to the products, and those were at most 0.5 eV lower.", "As a test of the program alone, VASP made r²SCAN+rVV10 single points on the same structures for 1099 steps of smaller fragments without spin. Its barriers differed from our DFT code's by a mean 0.004 eV (0.6% of their mean size), and by at most 0.03."], "outcome": "The top is a saddle that was converged on DFT's forces, with a negative curvature along its mode. DFT relaxations from its two sides gave the structures before and after it. Those could stop at 0.05 eV/Å, so either may be a shelf and no true minimum.", "top_above_the_reactants_eV": {"rev-vdW-DF2": 1.35, "r²SCAN+rVV10": 1.36, "optB88-vdW": 1.38, "RPBE": 1.2, "range": "0.18 eV, 14% of their mean size (0.03 eV without RPBE)"}, "reaction_energy_eV": {"rev-vdW-DF2": 0.28, "r²SCAN+rVV10": 0.24, "optB88-vdW": 0.25, "RPBE": 0.02, "range": "0.26 eV, 132% of their mean size (0.04 eV without RPBE)", "signs": "too near zero to tell"}, "rates": {"about": "By transition-state theory, at kT/h over the highest in free energy of the top and the two sides, with no tunnelling, diffusion or count of equivalent paths. Where two fragments meet, a constant is per site, and is to be multiplied by both coverages. The adsorbate's atoms vibrate harmonically on a rigid slab, with imaginary modes and those under 50 cm⁻¹ raised to that, which understates the entropy of what is loosely bound.", "°C": [200, 300, 400], "forward": {"rev-vdW-DF2_zero_point_change_to_the_top_eV": -0.09, "rev-vdW-DF2_prefactor_over_the_top_at_300_°C_per_s": "8.1e+12", "log10_rate_constant_per_s": {"rev-vdW-DF2": [-0.5, 1.9, 3.6], "r²SCAN+rVV10": [-0.7, 1.7, 3.4], "optB88-vdW": [-0.8, 1.6, 3.3], "RPBE": [1.0, 3.1, 4.6], "range": [1.8, 1.5, 1.3], "range_without_RPBE": [0.3, 0.3, 0.3]}}, "backward": {"rev-vdW-DF2_zero_point_change_to_the_top_eV": -0.11, "rev-vdW-DF2_prefactor_over_the_top_at_300_°C_per_s": "2.3e+12", "log10_rate_constant_per_s": {"rev-vdW-DF2": [2.2, 4.0, 5.2], "r²SCAN+rVV10": [1.6, 3.5, 4.8], "optB88-vdW": [1.5, 3.4, 4.8], "RPBE": [1.0, 3.0, 4.4], "range": [1.2, 1.0, 0.8], "range_without_RPBE": [0.7, 0.6, 0.4]}}}, "in_rev-vdW-DF2": {"apart": {"CH2CCH*": "C to 4 Mo (×2); C to 1 Mo", "O*": "O to 4 Mo", "CH2CC*": "C to 4 Mo (×2); C to 1 Mo", "OH*": "O to 2 Mo"}, "along_the_path": {"before": {"eV_against_the_top_on_the_structures_mesh": -1.04, "parting_C1–H2_Å": 1.12, "forming_H2–O7_Å": 2.67, "bonded": "C to 4 Mo (×2); C to 1 Mo; O to 2 Mo"}, "top": {"eV_against_the_top_on_the_structures_mesh": 0.0, "parting_C1–H2_Å": 1.41, "forming_H2–O7_Å": 1.31, "bonded": "C to 4 Mo (×2); H to 1 Mo; C to 1 Mo; O to 2 Mo"}, "after": {"eV_against_the_top_on_the_structures_mesh": -1.02, "parting_C1–H2_Å": 2.94, "forming_H2–O7_Å": 0.98, "bonded": "C to 4 Mo (×2); C to 1 Mo; O to 2 Mo"}}, "at_the_top": {"bonds_to_the_slab_Å": {"C1–Mo(s)": [2.22, 2.23, 2.27, 2.31], "H2–Mo(s)": [1.97], "C3–Mo(s)": [2.21, 2.33, 2.5, 2.52], "C4–Mo(s)": [2.23], "O7–Mo(s)": [2.0, 2.11]}, "own_bonds_Å": {"C1–C3": 1.48, "C3–C4": 1.45, "C4–H5": 1.1, "C4–H6": 1.1}, "bader_charge_e": -2.35, "bader_charges_e": {"C1": -0.91, "H2": 0.34, "C3": -0.53, "C4": -0.27, "H5": 0.02, "H6": 0.04, "O7": -1.04}, "work_function_eV": {"clean": 4.27, "with_it": 4.34}, "d_band_centre_of_the_bonded_atoms_when_clean_eV": -0.17, "largest_move_of_a_slab_atom_Å": 0.16, "wavenumbers_cm-1": "1526i 191 253 275 277 296 371 443 488 518 555 624 794 845 1017 1063 1195 1380 1494 2949 3037", "structure_Å": "C1 0.00 0.00 0.58; H2 0.38 -1.16 1.28; C3 1.31 0.63 0.85; C4 2.27 0.24 1.85; H5 2.86 1.05 2.30; H6 2.03 -0.58 2.55; O7 0.87 -2.37 1.21; Mo(s) 0.85 -0.21 -1.48; Mo(s) -1.80 0.34 -0.67; Mo(s) -0.01 2.20 0.04; Mo(s) -0.87 -2.07 0.06; Mo(s) 2.54 1.84 -0.71; Mo(s) 3.34 -0.61 0.09; Mo(s) 1.69 -2.68 -0.59"}}, "run_times": ["a search for a fragment's poses with the learned potential PET-MAD (90 atoms): 400 s on 16 vCPUs (AMD EPYC).", "a search for a step's saddles with the learned potential PET-MAD (91 atoms): 1,705 s on 16 vCPUs (Intel Xeon).", "rev-vdW-DF2 search for a saddle and its ends in our DFT code, with the learned potential PET-MAD choosing the steps (91 atoms): 1,086 s on 16 vCPUs (AMD EPYC).", "rev-vdW-DF2 relaxation of a slab in our DFT code (84 atoms): 71 s on 16 vCPUs (Intel Xeon).", "rev-vdW-DF2 single point on a slab in our DFT code, with a search for lower electronic states, 3 runs (84 to 91 atoms): 55 to 929 s each on 16 vCPUs (AMD EPYC, Intel Xeon).", "r²SCAN+rVV10 single point on a slab in our DFT code, with a search for lower electronic states, 2 runs (84 to 91 atoms): 183 to 409 s each on 16 vCPUs (AMD EPYC, Intel Xeon).", "optB88-vdW single point on a slab in our DFT code, with a search for lower electronic states, 2 runs (84 to 91 atoms): 81 to 108 s each on 16 vCPUs (AMD EPYC, Intel Xeon).", "RPBE single point on a slab in our DFT code, with a search for lower electronic states, 2 runs (84 to 91 atoms): 124 to 168 s each on 16 vCPUs (Intel Xeon).", "searches for saddles and their ends with a learned potential, and not DFT (91 atoms): 20 s on one shared H100.", "rev-vdW-DF2 force constants of an adsorbate by finite differences in our DFT code, 2 runs (91 atoms): 540 to 550 s each on 16 vCPUs (AMD EPYC, Intel Xeon)."]}